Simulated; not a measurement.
{"formula": "NaTlPb2Cl6", "space_group": "R3", "property": "band gap", "method": {"name": "HSE06, without phonons or spin–orbit coupling, but for the values that name the coupling", "program": "dft", "known_error": "In our tests on 56 compounds of Tl, Pb or Bi, HSE06 without spin–orbit coupling missed the measured gap by 0.5 eV on average, and was usually too wide."}, "notes": ["HSE06's band edges were sought on its k-mesh, at points where the ground state's bands lie at or near their edges, and where its own levels pointed to a narrower gap. So a place that symmetry doesn't fix is usually taken from those bands, and is only rough.", "The change that spin–orbit coupling makes to the gap is from HSE06 made self-consistent with it.", "If this is a halide perovskite, its gap with the coupling is far too narrow: in our tests by 0.5 eV with germanium, and in static cubic cells by 1.1 to 2.1 with tin and 1.5 with lead.", "Coordinates of k are in the reciprocal axes of the conventional cell."], "structure": {"cell": {"a": 7.502, "c": 18.803}, "sites": [["Na", "3a", 0, 0, 0], ["Tl", "3a", 0, 0, 0.4798], ["Pb", "3a", 0, 0, 0.2081], ["Pb", "3a", 0, 0, 0.697], ["Cl", "9b", 0.0229, 0.3693, 0.2703], ["Cl", "9b", 0.0832, 0.7149, 0.7718]], "relaxed_in": "r²SCAN+rVV10", "starting_structure": "a calculated one from the Alexandria database"}, "values": {"band_gap_eV": 4.17, "gap_type": "indirect", "valence_top_at": "Γ", "conduction_bottom_at": "near k = (0.13, 0.2, 0.58)", "least_direct_gap_eV": 4.32, "least_direct_gap_at": "near k = (0.09, 0.03, 0.23)", "band_gap_with_spin_orbit_eV": 3.16, "least_direct_gap_with_spin_orbit_eV": 3.22}, "ground_state": {"method": "r²SCAN+rVV10", "program": "dft", "energy_above_hull_meV_per_atom": 72, "band_gap_eV": 3.68, "band_gap_with_spin_orbit_eV": 2.7, "magnetic_order": "none"}, "run_times": {"this_property": ["HSE06 single point with band energies, 2 runs (10 atoms, 16 k-points, bands at 4 k-points): 25 to 31 s each on 16 vCPUs (Intel Xeon).", "HSE06+SOC single point with band energies (10 atoms, 16 k-points, bands at 4 k-points): 3.9 min on 16 vCPUs (Intel Xeon).", "Together these used 77 vCPU-minutes."]}}